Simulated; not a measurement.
{"formula": "InGeO3", "space_group": "P-31m", "property": "point defect", "of": {"defect": "O vacancy"}, "method": {"name": "r²SCAN supercell at one k-point, searched from several starting structures in PBEsol, corrected for its size, and set against HSE06's band edges", "program": "VASP 6.6.1, with our DFT code for the band edges and the permittivity, and pydefect 0.10.1 for the correction", "known_error": "Seven anion vacancies' levels were 0.6 eV from measured ones on average; formation energies were 0.5 eV off for Schottky and Frenkel pairs, nearly all in halides, and a like calculation of neutral oxygen vacancies was 0.8 eV off."}, "notes": ["Charges from +2 to −2 were calculated, in a supercell of 80 atoms whose images lie 10.6 Å apart. There, at one mean-value k-point, away from Γ, VASP relaxed eleven defect structures with PBEsol, and then, with r²SCAN, the best at each charge that the defect held. A relaxation stops, often at its first step in the second functional, once it is predicted to gain under 4 meV more in the first or 8 meV in the second, and that gain is counted. One that runs out of steps may have up to 50 meV left. The size correction (after Kumagai and Oba) uses a static permittivity of 7.9 to 10.6 by axis.", "The remaining notes are on the crystal's structure and ground state.", "The gap of an oxide of Zn, Cd, In or tetravalent Sn in r²SCAN is often half the real one."], "caution": "Some of these results are doubtful; see the notes after them.", "values": {"host_band_gap_eV": 2.74, "stable_charges": [2, 1, 0], "transition_levels": [{"charges": "+2/+1", "above_valence_band_eV": 1.08, "below_conduction_band_eV": 1.65}, {"charges": "+1/0", "above_valence_band_eV": 1.24, "below_conduction_band_eV": 1.5}], "formation_energy_with_fermi_level_at_valence_band_top_eV": {"+2": -1.06, "+1": 0.02, "0": 1.26}, "formation_energy_with_fermi_level_in_mid_gap_eV": 1.26, "growth_for_these_energies": {"favours_the_defect": "most", "chemical_potentials_from_elements_at_0_K_eV": {"O": -2.75}, "in_equilibrium_with": ["the phases into which the crystal would decompose, in its place", "elemental Ge", "solid In₂O₃ from the Materials Project", "solid In₂Ge₂O₇ from the Materials Project"]}, "unpaired_electrons": {"+2": 0, "+1": 1, "0": 0}, "capture_of_a_carrier": {"charge_before": 1, "captures": "electron", "zero_phonon_line_eV": 1.5, "relaxation_energy_eV": 0.82, "mean_phonon_energy_meV": 44, "huang_rhys_factor": 18.7, "classical_barrier_to_nonradiative_capture_eV": 0.14, "emission_peak_if_radiative_eV": 0.68, "emission_width_at_300_K_eV": 0.54}}, "structure": {"cell": {"a": 5.316, "c": 5.959}, "sites": [["In", "2c", "1/3", "2/3", 0], ["Ge", "2e", 0, 0, 0.2967], ["O", "6k", 0.317, 0, 0.1973]], "relaxed_in": "r²SCAN", "starting_structure": "a calculated one from the Alexandria database"}, "ground_state": {"method": "r²SCAN", "program": "our DFT code", "energy_above_hull_meV_per_atom": 82, "magnetic_order": "none"}, "notes_on_the_results": {"notes": ["Aligned by the mean electrostatic potential, HSE06's valence-band top lies 0.55 eV below r²SCAN's, and its conduction-band bottom 0.25 eV above r²SCAN's, whose gap is 1.94 eV with the supercell's settings. Unless it is said below, a deep level stays put while those edges move, so its depth changes by that edge's shift.", "At a charge of 0, its nearest Ge (at first 1.79 Å away) moves about 0.25 Å inwards, and its 2 nearest In (at first 2.16 Å away) move by under 0.05 Å on average. At a charge of +1, with one unpaired electron and 45% of the atoms' spin on two Ge, its nearest Ge (at first 1.79 Å away) moves by under 0.05 Å on average, and its 2 nearest In (at first 2.16 Å away) move about 0.15 Å outwards. At a charge of +2, its nearest Ge (at first 1.79 Å away) moves about 0.6 Å outwards, and its 2 nearest In (at first 2.16 Å away) move about 0.25 Å outwards.", "These energies put the crystal 82 meV per atom above its competing phases of other formulas, so it is taken as level with them, which narrows the chemical potentials' range or fixes them.", "At a charge of +1 the defect can capture an electron from the conduction-band bottom, which frees 1.50 eV. The atoms then move, by 4.2 amu^½ Å in mass-weighted distance, and give 0.82 eV to phonons, so the emission peaks at 0.68 eV. Of that relaxation, 0.23 eV is the correction for the cell's size, mostly for the ions' polarisation beyond it. The motion and its forces are only those within the cell. By the forces that set off that motion, the phonons' mean energy is 44 meV, and so the Huang–Rhys factor is 19. That makes the band 0.44 eV wide at half its height in the cold, and 0.54 eV at 300 K. The two states' parabolas cross 0.14 eV up, which is the classical barrier to capture without light. Any error in HSE06's gap passes into these energies. Stiff modes rule the phonons' mean energy, so the Huang–Rhys factor is a lower bound. In our tests in GaN, this method's emission peaks were 0.15 to 0.9 eV too low.", "O₂ is taken as no richer than at 1000 K and 1 bar, and all else is at 0 K. With the Fermi level less than 0.53 eV above the valence-band top its energy is below zero, so it would form until it had pushed the Fermi level back. No growth is in equilibrium with so unstable a crystal. Its own atoms' chemical potentials are on average 0.08 eV higher than those that are used, and one element's may be many times that, which would shift the formation energies, but not the levels.", "The charge +1 is stable by only 0.08 eV, which is within this method's error, so it may not be stable at all. HSE06 often makes so wide a gap too narrow, by a few tenths of an eV or, in the widest, by over 2 eV, so levels may lie further from one edge or both than is given, and one just inside the true gap may be missed. The edges' error also passes into the formation energies of charged states, and of those with a shallow or localised carrier."]}, "run_times": {"this_property": ["Our DFT code, r²SCAN single point (10 atoms, 81 k-points): 6 s on 4 vCPUs (AMD EPYC).", "Our DFT code, HSE06 single point with band energies (10 atoms, 81 k-points, bands at 2 k-points): 32 s on 16 vCPUs (AMD EPYC).", "Our DFT code, r²SCAN single point with band energies (10 atoms, 180 k-points, bands at 4 k-points): 7 s on 4 vCPUs (AMD EPYC).", "Our DFT code, r²SCAN DFPT Γ-point phonons, permittivity and Born charges with their ground state (10 atoms, 5×5×5 k-mesh, further k-points of its own for the field's response): 1.7 min on 4 vCPUs (Intel Xeon 6975P-C).", "pydefect, finite-size charge corrections, 12 runs: 2 to 3 s each on 4 vCPUs, summing to 30 s.", "Its runs, timed or not, include those on the perfect crystal, and any on an element, but not those behind its hull of competing phases."]}}